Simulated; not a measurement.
{"formula": "CuMnO2", "space_group": "C2/m", "property": "lattice thermal conductivity", "of": {"temperature_K": 300}, "method": {"name": "the phonons' Boltzmann equation with three-phonon, four-phonon and isotope scattering but none by spins, and wave-like tunnelling between branches, on forces from r²SCAN+U", "program": "The DFT code, phono3py 4.13 and FourPhonon 1.3, with our own scripts for the force constants", "known_error": "In our test of r²SCAN near 300 K on 44 crystals that are bonded in three dimensions, it lay typically 13% above single crystals' measured values and 50% above polycrystals', and one in ten was off by a factor of 2. None of those was a metal or a magnet, or held hydrogen."}, "notes": ["The crystal is taken as perfectly ordered, and any mixing of its elements on one kind of site, as in a solid solution, would usually lower the conductivity, and greatly if their masses differ widely.", "The conductivity is a mean over directions, for the perfect lattice as it is at 0 K, whether or not that survives to this temperature.", "The force constants were fitted to the forces in 140 randomly displaced supercells, with Born charges found by perturbation theory with PBEsol+U, on the crystal as relaxed in that, with a U of 3.9 eV on Mn.", "The strongest bonds set the cubic forces' share, which says little of a loosely held atom.", "The carriers' medians are weighted by the heat that each mode carries, and that of the free path needn't be the product of the other two. These medians follow whichever modes still carry the heat, so more scattering can raise them.", "The carriers' speed along a direction is only its part that way, and the figures that name no direction are of the mean.", "Branches are counted from the lowest at each wavevector.", "The phonons' mesh has 3,762 wavevectors, and a listed mode's share of the heat is that of all its equivalent wavevectors together. The modes nearest Γ also stand for the longer waves that the mesh misses, so their shares, and those of the lowest frequencies, depend on the mesh.", "Tunnelling between branches is in the conductivity, and is left out of the shares of the heat and of the medians.", "The grains' walls are taken to scatter every phonon. The values by axis within one grain have the bulk crystal's tunnelling.", "The heat capacity and the diffusivity too are the vibrations' alone.", "Wavevectors q are in the reciprocal axes of the conventional cell.", "The remaining notes are on the crystal's structure and ground state.", "In our tests on oxides, the gap in r²SCAN with a U missed measured ones by 0.5 eV on average, and was about as often too wide as too narrow.", "r²SCAN+U can choose the wrong magnetic order, or give one to a crystal that really has none."], "caution": "The crystal's structure or ground state is in some doubt; see the notes after the results.", "values": {"conductivity_W_per_m_K": 23, "conductivity_by_axis_W_per_m_K": {"a": 10, "b": 28, "c": 31}, "principal_conductivities_W_per_m_K": [10, 28, 32], "isotopically_pure_conductivity_W_per_m_K": 24, "conductivity_in_100_nm_grains_W_per_m_K": 12, "conductivity_by_axis_within_one_100_nm_grain_W_per_m_K": {"a": 5.6, "b": 15, "c": 15}, "frequency_below_which_heat_is_carried_in_100_nm_grains_cm-1": {"50%": 130, "90%": 294}, "percent_of_heat_by_the_lowest_three_branches_in_100_nm_grains": 56, "lattice_thermal_diffusivity_mm2_per_s": 8.4, "isochoric_heat_capacity_MJ_per_m3_K": 2.79, "heat_carriers": {"median_free_path_nm": 80, "median_speed_km_per_s": 3.8, "median_lifetime_ps": 22, "percent_of_heat_capacity_that_carries_half_the_heat": 0.92}, "heat_carriers_along_the_best_direction": {"median_speed_km_per_s": 3.6, "median_lifetime_ps": 30, "percent_of_heat_capacity_that_carries_half_the_heat": 0.37}, "heat_carriers_along_the_worst_direction": {"median_speed_km_per_s": 2.0, "median_lifetime_ps": 26, "percent_of_heat_capacity_that_carries_half_the_heat": 0.44}, "frequency_below_which_heat_is_carried_cm-1": {"50%": 63, "90%": 221}, "percent_of_heat_by_frequency_cm-1": {"0 to 50": 40, "50 to 100": 24, "100 to 150": 14, "150 to 200": 11, "200 to 250": 4, "250 to 300": 3, "300 to 350": 1, "over 350": 4}, "percent_of_heat_by_branch": {"1": 29, "2": 21, "3": 25, "4": 9, "5": 9, "6": 3, "7 to 12": 5}, "modes_that_carry_the_most_heat": [{"branch": 1, "at": "q = (1/11, 0, 0)", "equivalent_wavevectors": 2, "frequency_cm-1": 13, "speed_km_per_s": 5.1, "lifetime_ps": 840, "percent_of_heat": 7.3}, {"branch": 1, "at": "q = (1/11, 1/19, 0)", "equivalent_wavevectors": 4, "frequency_cm-1": 21, "speed_km_per_s": 4.0, "lifetime_ps": 230, "percent_of_heat": 2.4}, {"branch": 3, "at": "q = (0, 1/19, 0)", "equivalent_wavevectors": 2, "frequency_cm-1": 41, "speed_km_per_s": 6.3, "lifetime_ps": 150, "percent_of_heat": 2.3}, {"branch": 1, "at": "q = (0, 1/19, 0)", "equivalent_wavevectors": 2, "frequency_cm-1": 15, "speed_km_per_s": 2.5, "lifetime_ps": 770, "percent_of_heat": 1.9}, {"branch": 2, "at": "q = (1/11, 0, 0)", "equivalent_wavevectors": 2, "frequency_cm-1": 14, "speed_km_per_s": 2.6, "lifetime_ps": 720, "percent_of_heat": 1.7}, {"branch": 3, "at": "q = (1/11, 1/19, 0)", "equivalent_wavevectors": 4, "frequency_cm-1": 46, "speed_km_per_s": 5.6, "lifetime_ps": 80, "percent_of_heat": 1.6}, {"branch": 1, "at": "q = (2/11, 0, 0)", "equivalent_wavevectors": 2, "frequency_cm-1": 27, "speed_km_per_s": 4.7, "lifetime_ps": 250, "percent_of_heat": 1.4}, {"branch": 2, "at": "q = (0, 0, 1/9)", "equivalent_wavevectors": 2, "frequency_cm-1": 16, "speed_km_per_s": 2.5, "lifetime_ps": 520, "percent_of_heat": 1.3}], "heat_capacity_weighted_anharmonic_linewidth_percent_of_frequency": 1.7, "cubic_forces_at_classical_thermal_displacements_percent_of_harmonic": 18, "four_phonon_percent_of_heat_carrying_phonons_scattering": 13, "tunnelling_percent_of_conductivity": 1}, "structure": {"cell": {"a": 5.617, "b": 2.895, "c": 5.87, "beta": 103.99}, "sites": [["Cu", "2a", 0, 0, 0], ["Mn", "2d", 0, 0.5, 0.5], ["O", "4i", 0.0937, 0, 0.3197]], "relaxed_in": "r²SCAN+U (U = 1.7 eV on Mn)", "starting_structure": "a calculated one from the Materials Project"}, "ground_state": {"method": "r²SCAN+U", "program": "dft", "energy_above_hull_meV_per_atom": 0, "magnetic_order": "antiferromagnetic"}, "notes_on_the_results": {"notes": ["The direction of the lowest principal value lies 2° from a.", "The forces are those of the antiferromagnetic state that was calculated, at 0 K. Its spins or orbitals then have less symmetry than the crystal, so the fit averages the force constants over their domains, and misses the harmonic forces by 2.0%. Heat that the spins carry is left out, and so is their scattering of phonons. That scattering would lower the lattice's part, above all where the spins are disordered. In our test at 300 K, MnF₂, MnO and MnTe, and NiO and Fe₂O₃ with a U, came out at 0.7 to 1.4 times their measured conductivities, but Cr₂O₃ at 3.4 times.", "The conductivity would be 21% higher without four-phonon scattering, and 1% lower in the relaxation-time approximation.", "Our own correction for the longest sound waves, which phono3py's mesh samples poorly, gives 12% of the conductivity.", "By the fitted force constants, the lowest optical mode at Γ is 127 cm⁻¹, moving the atoms mostly along a, with 55% of its kinetic energy on Cu and 40% on Mn; and the lowest mode of the waves that double the cell, at q = (0, 0, 1/2), is 47 cm⁻¹, moving the atoms mostly along a, with 67% of its kinetic energy on Mn and 33% on O.", "A separate calculation of its harmonic spectrum, by frozen waves, found no imaginary mode at its own wavevectors.", "The remaining notes are on the crystal's structure and ground state.", "In its magnetic order, a distortion strains the crystal by up to 0.3%, which is averaged out in the structure that is given."]}, "run_times": {"this_property": ["Drawing of randomly displaced supercells: 3 s on 4 vCPUs (Intel Xeon).", "r²SCAN+U single point, 130 runs (spin-polarised): from 13 s (24 atoms, 3×3×3 k-mesh) to 56 s (40 atoms, 12 k-points) on 16 vCPUs, summing to 56 min.", "r²SCAN+U single point, 14 runs (24 atoms, 18 k-points, spin-polarised): 34 to 45 s each on 4 vCPUs (AMD EPYC), summing to 9.3 min.", "PBEsol+U single point, 4 runs (8 atoms, spin-polarised): from 8 s (60 k-points, light settings) to 17 s (112 k-points) on 4 vCPUs (AMD EPYC), summing to 42 s.", "PBEsol+U single point, 2 runs (8 atoms, spin-polarised): 17 s (420 k-points) and 20 s (480 k-points) on 16 vCPUs (AMD EPYC).", "PBEsol+U search for the lowest filling of the orbitals, 2 runs (8 atoms, 32 k-points, spin-polarised, light settings): 4 to 5 s each on 4 vCPUs (AMD EPYC).", "PBEsol+U relaxation (8 atoms, 216 k-points, spin-polarised, 5 steps): 20 s on 16 vCPUs (AMD EPYC).", "PBEsol+U single point with band energies, 3 runs (8 atoms, 420 k-points, spin-polarised): from 12 s (bands at 83 k-points) to 24 s (bands at 747 k-points) on 16 vCPUs (AMD EPYC), summing to 48 s.", "PBEsol+U DFPT permittivity and Born charges with their ground state (8 atoms, 240 k-points, 480-point k-mesh for the field's response in a reduced basis, 896-point k-mesh for the sum of the electric susceptibility, spin-polarised): 3.7 min on 16 vCPUs (AMD EPYC).", "phono3py and FourPhonon, phonon Boltzmann transport with three-phonon scattering and randomly sampled four-phonon processes, after a fit of force constants to given forces (4 atoms, 3,762 three-phonon q-points): 8.9 min on 16 vCPUs (AMD EPYC).", "Together these used 20 vCPU-hours."]}}